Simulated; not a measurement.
{"formula": "PtC2N2H8Cl2", "space_group": "P-1", "property": "refractive index and optical absorption", "method": {"name": "r²SCAN+rVV10 by independent particles, moved to HSE06's gap, without excitons, local fields, phonons or spin–orbit coupling", "program": "dft", "known_error": "In our tests on three crystals of molecules or rare-gas atoms the refractive index was 6 to 9% too high, partly because their relaxed cells are denser than the measured ones."}, "notes": ["If p, d or f levels of Pt form a band edge, spin–orbit coupling mixes them, which can brighten a weak or forbidden transition, though not one that parity forbids, and can shrink the spread between polarisations.", "If this gap lies between the filled and the empty d levels of Pt, excitations within that shell can absorb light far below it.", "The onsets rest on HSE06's gap, which is too narrow in such crystals, and leave out excitons, which lower a real edge and so take back much of that error, or reverse it. In our two tests, that gap lay 0.3 and 0.4 eV above the measured edge of absorption.", "Coordinates of k are in the reciprocal axes of the conventional cell.", "The remaining notes are on the crystal's structure and ground state.", "In a crystal of molecules, the gap in r²SCAN+rVV10 was typically 35 to 45% narrower than by G₀W₀ in our tests."], "caution": "Some of these results are doubtful; see the notes after them.", "structure": {"cell": {"a": 6.488, "b": 6.724, "c": 7.981, "alpha": 83.32, "beta": 68.45, "gamma": 67.8}, "sites": [["N", "2i", 0.2236, 0.207, 0.1376], ["N", "2i", 0.2539, 0.6915, 0.763], ["H", "2i", 0.024, 0.4593, 0.3291], ["H", "2i", 0.099, 0.9457, 0.6199], ["H", "2i", 0.1723, 0.2145, 0.417], ["H", "2i", 0.2722, 0.7038, 0.4895], ["H", "2i", 0.3201, 0.0466, 0.1388], ["H", "2i", 0.3397, 0.2859, 0.0816], ["H", "2i", 0.3451, 0.5291, 0.7482], ["H", "2i", 0.3684, 0.7663, 0.7531], ["Pt", "2i", 0.0109, 0.2462, 0.9911], ["C", "2i", 0.0726, 0.2856, 0.3266], ["C", "2i", 0.1454, 0.772, 0.6216], ["Cl", "2i", 0.2593, 0.7054, 0.1512], ["Cl", "2i", 0.3349, 0.1648, 0.7207]], "relaxed_in": "r²SCAN+rVV10", "starting_structure": "a measured one from the Crystallography Open Database"}, "values": {"refractive_index_at_long_wavelengths": 1.85, "electronic_permittivity": 3.44, "refractive_index_at_589_nm": 1.89, "refractive_index_at_589_nm_by_polarisation": {"at 53° from b": 1.87, "at 47° from c": 1.89, "at 39° from a": 1.92}, "birefringence_at_long_wavelengths": 0.049, "birefringence_at_589_nm": 0.051, "abbe_number": 32, "onset_of_direct_absorption_at_1_per_μm_eV": 4.64, "onset_above_band_gap_eV": 1.34, "onset_of_direct_absorption_at_10_per_μm_eV": 4.8, "direct_absorption_at_589_nm_per_μm": 0, "efficiency_of_an_ideal_solar_cell_0.5_μm_thick_by_direct_absorption_percent": 0.3}, "ground_state": {"method": "r²SCAN+rVV10", "program": "dft", "energy_above_hull_meV_per_atom": 158, "magnetic_order": "none"}, "notes_on_the_results": {"notes": ["Every transition is moved up by 1.20 eV, which makes the least direct gap 3.31 eV, as in HSE06. That is also its band gap, to within 0.02 eV.", "The transition across r²SCAN+rVV10's least direct gap, at a point near k = (0.35, 0, 0.24), is forbidden or nearly so: its Kane energy 2|p|²/m is under 0.01 eV. The first transition at that point whose mean Kane energy is 1 eV or more lies 1.59 eV higher.", "Direct absorption that is under 1 per μm, but can still matter in a thick piece, begins at the least direct gap of 3.31 eV.", "Some polarisation reaches 1 per μm at 4.62 eV, and at 4.71 eV all of them do, a spread of 0.09 eV. The first polarisation lies at 3° from b and the last nearly perpendicular to the ab plane, 87° apart.", "Up to 10 eV, the mean ε₂, smoothed by 0.1 eV, has peaks of 2.8 at 5.0 eV, 1.4 at 6.3 eV and 5.4 at 7.6 eV.", "Spin–orbit coupling, which is left out, narrows the least direct gap by 0.08 eV, and may move the onsets by as much.", "The remaining notes are on the crystal's structure and ground state.", "Its volume ends 5% smaller than in the measured structure from which it began. The calculation leaves out thermal and zero-point expansion."]}, "run_times": {"this_property": ["HSE06 single point with band energies (30 atoms, 36 k-points, bands at 8 k-points): 20 s on 16 vCPUs (AMD EPYC).", "r²SCAN+rVV10 single point with independent-particle optics (30 atoms, 75 k-points, 141 bands, k·p interpolation between the k-points): 33 s on 16 vCPUs (AMD EPYC).", "r²SCAN+rVV10 single point with independent-particle optics (30 atoms, 75 k-points, 1 k-point for the optics, 50 empty bands): 18 s on 16 vCPUs (AMD EPYC).", "Together these used 19 vCPU-minutes."]}}